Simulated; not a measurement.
{"formula": "Mn3Rh3Pt2", "space_group": "Cmmm", "property": "electric field gradients and quadrupole couplings", "method": {"name": "r²SCAN", "program": "dft", "known_error": "These runs use the DFT code's usual PAW data, as the ground state did."}, "notes": ["The gradients are for atoms at rest. Vzz is the tensor's principal value of largest size. A coupling is the size of eQVzz/h, for the isotope's tabulated quadrupole moment Q (Stone, IAEA, INDC(NDS)-0833, 2021). A site's number counts its element's sites in the structure's order.", "Spin–orbit coupling is left out, which can move the gradients at and beside Pt. In our tests it moved some heavy elements' by next to nothing, and Bi's in Bi₂Se₃ by over half.", "We haven't compared a gradient at Pt with measurement, so the known error doesn't cover it.", "The remaining notes are on the crystal's structure and ground state.", "A non-collinear magnetic order, of which none was calculated, may be lower.", "r²SCAN can give a metal moments that are too large, or that the real one lacks, and can choose the wrong order.", "r²SCAN's large moments on Mn made several metals' volumes over 5% too large in our tests."], "caution": "Some of these results are doubtful; see the notes after them.", "values": {"sites": {"Mn1": {"Vzz_1e21_V_per_m2": -1.63, "asymmetry": 1.0, "isotope": "55Mn", "quadrupole_coupling_size_MHz": 13.0, "highest_NQR_line_MHz": 3.43}, "Mn2": {"Vzz_1e21_V_per_m2": -0.85, "asymmetry": 0.35, "isotope": "55Mn", "quadrupole_coupling_size_MHz": 6.81, "highest_NQR_line_MHz": 2.0}, "Rh1": {"Vzz_1e21_V_per_m2": -1.55, "asymmetry": 0.72}, "Rh2": {"Vzz_1e21_V_per_m2": 3.14, "asymmetry": 0.11}, "Pt": {"Vzz_1e21_V_per_m2": 10.3, "asymmetry": 0.21}}}, "structure": {"cell": {"a": 7.474, "b": 7.811, "c": 3.89}, "sites": [["Mn", "2a", 0, 0, 0], ["Mn", "4j", 0, 0.2584, 0.5], ["Rh", "2b", 0.5, 0, 0], ["Rh", "4h", 0.2432, 0, 0.5], ["Pt", "4e", 0.25, 0.25, 0]], "relaxed_in": "r²SCAN", "starting_structure": "a calculated one from the Open Quantum Materials Database"}, "ground_state": {"method": "r²SCAN", "program": "dft", "energy_above_hull_meV_per_atom": 49, "magnetic_order": "antiferromagnetic"}, "notes_on_the_results": {"notes": ["By Löwdin's projections in the DFT code, Pt's d orbitals hold 9.01 electrons, and dxy + dx²−y² − (dxz + dyz)/2 − dz² is −0.07, with z along the axis of Vzz. These counts move charge from anions to cations, so they compare only between sites with like neighbours, and to about 0.03 electron. A positive imbalance makes Vzz more positive, but uneven p orbitals, which aren't counted, often outweigh it.", "The gradient at Pt is what is left of large parts that cancel.", "At Mn1, Mn2, Rh1 and Rh2, a coarser mesh of k-points may change the gradient by up to a quarter, or by 0.04 × 10²¹ V/m² where it is small.", "The gradients are those of the magnetic state, whose order, uneven filling of the orbitals or slight distortion can give a site a gradient or an asymmetry that the structure's symmetry forbids. Where it makes a site's atoms differ, the largest is given. Vzz runs from +7.9 to +10.3 at Pt. An NQR line leaves out the hyperfine field of that order, which would split it.", "Where the asymmetry is near 1, Vzz's sign and axis say little."]}, "run_times": {"this_property": ["r²SCAN single point with electric field gradients (16 atoms, 800 k-points, spin-polarised): 2.4 min on 16 vCPUs (Intel Xeon).", "r²SCAN single point with electric field gradients on a coarser k-mesh as a check (16 atoms, 396 k-points, spin-polarised): 53 s on 16 vCPUs (Intel Xeon).", "r²SCAN single point (16 atoms, 480 k-points, spin-polarised): 1.9 min on 16 vCPUs (Intel Xeon).", "Together these used 82 vCPU-minutes."]}}